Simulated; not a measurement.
{"formula": "Zr4CoSi", "space_group": "I422", "property": "magnetic ground state among collinear orders", "method": {"name": "r²SCAN", "program": "dft", "known_error": "On metals of V to Ni other than oxides and halides in our tests, it told rightly whether a magnet has a net moment or is an antiferromagnet in 82 of 96, made strong magnets' net moments 14% too large on average, and gave moments to 13 of 22 that have no magnetic order. Its competing phases and elements may have used any of our builds. Put on one zero, their energies agreed within 0.13 meV per atom in nine of ten, but about one magnetic run in fifty ended in another state."}, "notes": ["The moments are spins alone, and a site's is that within a sphere whose radius is about 0.4 of its atom's shortest bond.", "r²SCAN puts the magnetic metals Cr, Fe and Co too low in energy beside many of their compounds, so one that has been made can seem unstable, most of all where that element is among its competing phases.", "Plain r²SCAN's moments in the antiferromagnetic metals that we tested were about right where the measured ones are large, but 1 to 2 μB too high where those are about 2 μB or less. Plain r²SCAN also gives moments, small or large, to many metals that have no magnetic order."], "caution": "Some of these results are doubtful; see the notes after them.", "values": {"magnetic_order": "antiferromagnetic", "kind_of_order_is_decided_in_this_method": true, "net_moment_μB_per_formula_unit": 0.0, "site_moments_μB": {"Co": [1.28, -1.28]}, "list_of_orders": [{"order": "the ground state's order (spins opposed in half of the Co–Co pairs at 5.33 Å, all at 5.37 Å and all at 6.52 Å)", "energy_meV_per_magnetic_atom": -69}, {"order": "spins opposed in half of the Co–Co pairs at 5.33 Å, all at 5.37 Å and none at 6.52 Å", "energy_meV_per_magnetic_atom": -54}, {"order": "spins opposed in half of the Co–Co pairs at 5.33 Å, all at 5.37 Å and half at 6.52 Å", "energy_meV_per_magnetic_atom": -50}, {"order": "parallel spins", "energy_meV_per_magnetic_atom": 0}, {"order": "spins opposed in all of the Co–Co pairs at 5.33 Å, none at 5.37 Å and none at 6.52 Å", "energy_meV_per_magnetic_atom": 10.3}]}, "structure": {"cell": {"a": 6.491, "c": 5.424}, "sites": [["Zr", "8j", 0.1626, 0.6626, 0.25], ["Co", "2a", 0, 0, 0], ["Si", "2b", 0, 0, 0.5]], "relaxed_in": "r²SCAN", "starting_structure": "a calculated one from the Alexandria database"}, "ground_state": {"method": "r²SCAN", "program": "dft", "energy_above_hull_meV_per_atom": 57}, "notes_on_the_results": {"notes": ["By their coarse meshes of k-points, the list's energies can be several meV off.", "Spins are opposed in half of the Co–Co pairs at 5.33 Å and in all at 5.42 Å. The spins form (111) layers 1.8 Å apart, two up and two down.", "This is the lowest state found from seven collinear starts. The list's distances and energies, per Co, are from rougher runs with fewer k-points, on the structure relaxed from parallel spins. With the two compared states relaxed and with the full k-points, this state lies 74 meV per Co below parallel spins. The list leaves out further states, from +11.3 up."]}}